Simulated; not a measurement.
{"formula": "K2ZrV2O8", "space_group": "P-3", "property": "Bader charges", "method": {"name": "r²SCAN, with Bader's analysis of the density", "program": "our DFT code", "known_error": "In our tests on over 100 crystals, our DFT code's and VASP's mean charges of an element differed by 0.01 e in the median, and by about 0.3 e at most, in perchlorates, where our DFT code's match a calculation with all the electrons."}, "notes": ["Sites are numbered by element in the order of the structure's list, and are given only where an element's atoms differ by 0.05 e or more.", "A Bader charge is not an oxidation state: in a salt it's usually smaller, and in an alloy it also counts how the atoms share the space.", "Our own script averages the atoms' charges, and gives any maximum of the density on a bond between two like atoms of a non-metal or metalloid to those atoms.", "The remaining notes are on the crystal's structure and ground state.", "In a chromate or an alkali metal's vanadate, the gap in r²SCAN can be too wide, as four were by 15 to 23% in our tests."], "structure": {"cell": {"a": 5.43, "c": 9.097}, "sites": [["K", "2d", "1/3", "2/3", 0.3366], ["Zr", "1a", 0, 0, 0], ["V", "2d", "1/3", "2/3", 0.8091], ["O", "2d", "1/3", "2/3", 0.6272], ["O", "6g", 0.061, 0.3395, 0.8661]], "relaxed_in": "r²SCAN", "starting_structure": "a calculated one, made by putting other elements into a structure from the Materials Project or the Crystallography Open Database and relaxing it with the learned potential PET-OMat"}, "values": {"mean_charges_e": {"K": 0.89, "Zr": 2.75, "V": 2.26, "O": -1.13}, "charges_of_unlike_sites_e": {"O1": -1.04, "O2": -1.16}, "mean_basin_volumes_Å3": {"K": 20.9, "Zr": 10.2, "V": 7.5, "O": 17.9}}, "ground_state": {"method": "r²SCAN", "program": "our DFT code", "energy_above_hull_meV_per_atom": 13, "magnetic_order": "none"}, "notes_on_the_results": {"notes": ["The basins leave out 10% of the cell, where the density is under 0.001 electrons per bohr³."]}, "run_times": {"this_property": ["Our DFT code, r²SCAN single point with Bader charges (13 atoms, 196 k-points): 19 s on 4 vCPUs (Intel Xeon)."]}}